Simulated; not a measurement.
{"material": "amorphous SiO₂/largely crystalline HfO₂ with an oxide layer of 75% Ho and 25% Nb", "family": "dipole layers between amorphous silica and largely crystalline hafnia", "design": {"dopant": "Nb", "codopant": "Ho", "share": 75}, "added_cations_1e14_per_cm2": {"Ho": 5.44, "Nb": 1.81}, "method": "Learned potentials made this structure. NEP89 quenched the two films, and PET-MAD relaxed them, and then, with every mass set to 25 u, melted the middle of the stack at 5000 K, held it at 3200 K for 4.5 ps, cooled it to 1400 K in 9 ps and then to 100 K, and relaxed it. r²SCAN in our DFT code at 500 eV (PAW, Γ point, dipole correction) then relaxed it for up to 12 steps, towards 0.12 eV/Å. Atoms tagged 0 stayed where the potentials put them, and those tagged 2 moved as one body. The undoped stacks' and crystalline oxides' values were calculated beforehand in our DFT code, with the same PAW files. A threshold shift is the vacuum step of a blank, which is the same stack with a layer of HfO₂, less this stack's. The learned potential is poor for open 4f shells, so it melted Y in place of Ho, and only the DFT relaxation tells the two apart. There Ho is trivalent, with its 4f electrons held in the core, so their levels are left out of the gap.", "check_against_measurements": "This method missed its check: for six elements, differences between mean shifts were 0.32 V off, where 0.25 was allowed and predicting no change gives 0.44. That supports a large change's direction, and not its size. The other quantities are unchecked. No measured shift was compared for Ho. No measured shift was compared for Nb.", "limits": "There is no silicon channel, gate metal or fixed charge, and the layer was put at the interface by hand. The potentials have no explicit long-range electrostatics. PET-MAD's energies favour large dipoles more than r²SCAN's do, so it probably exaggerates differences between layers. The slab's free faces can set its gap. The melt's height is fixed by an assumed volume for each oxide, which the added thickness mostly repeats.", "note": "This is one small glass. Its step scatters from glass to glass by 0.6 to 1.2 V, depending on the layer, so only the mean of many is a prediction. A state's shares are as our DFT code divides it among the atoms, and another division would give other shares.", "caution": "Some of these results are doubtful; see the notes after them.", "zero_of_the_shifts": "The blank only adds HfO₂ to HfO₂, which should shift nothing, yet its vacuum step lies 0.26 ± 0.05 V from that of the stack with no layer, for an unknown cause. So the zero of these shifts is unsure by about that much, and those from the blank were mostly more negative than the measured ones.", "threshold_shift_of_all_cells_V": {"mean": -0.393, "standard_error": 0.077, "cells": 127, "mean_from_the_stack_with_no_layer": -0.137}, "r2SCAN": {"vacuum_step_hafnia_less_silica_eV": -1.069, "slab_gap_eV": 3.531, "highest_filled_state_shares": {"O": 0.94, "Si": 0.05, "Hf": 0.0, "Ho": 0.01, "Nb": 0.0}, "lowest_empty_state_shares": {"O": 0.32, "Si": 0.01, "Hf": 0.04, "Ho": 0.0, "Nb": 0.63}, "threshold_shift_V": -0.591, "largest_force_left_eV_per_angstrom": 0.295, "dopants": {"Ho": {"effective_coordination_number": 4.74, "oxygen_bond_angstrom": 2.216, "share_of_its_oxygens_on_Si": 0.71, "share_of_its_oxygens_on_Hf": 0.33}, "Nb": {"effective_coordination_number": 4.01, "oxygen_bond_angstrom": 1.899, "share_of_its_oxygens_on_Si": 0.11, "share_of_its_oxygens_on_Hf": 0.78}}, "Si_O_Si_bridges": 40, "oxygens_on_one_Si": 16, "O_O_bonds": 0}, "structure_from_the_learned_potentials": {"cell_angstrom": [10.5, 10.5, 29.0], "elements": "O O O O O O Si O O O O Si O Si O O O O O O Si Si O O O Si O O Si Si O O Si O O O Si Si O O O Si O Si O Si O O O O O Si Si Si O O Si Si O Si O Si O Si O O O Si O O O Si O Hf Hf O O Hf O Hf Hf O O Hf O O Hf O O O O O Hf Hf Hf O O O O O O Hf O Hf O O O Hf O Hf O Hf Hf Hf O O Hf O O O O O O Hf O O O O O O O O Hf O O O Hf Hf O O Hf Hf O O O Ho Nb O Ho Ho Ho O O O O O O O Nb O O O Ho O Ho O", "tags": "0111001010010010101010111001010000101100101101000110011100100100110111011222112211222222211111112221222212221112211111212111122211211221212221111111111111111111111111", "positions_angstrom": [[5.513, 0.102, 5.521], [9.758, 0.593, 9.834], [1.382, 7.439, 10.894], [5.939, 7.14, 10.497], [1.048, 9.253, 6.285], [4.401, 6.578, 8.409], [4.318, 3.633, 9.627], [0.268, 1.223, 5.48], [6.966, 2.668, 11.472], [9.171, 1.807, 7.466], [7.974, 6.078, 5.352], [5.923, 1.576, 11.056], [6.774, 4.021, 6.33], [9.333, 6.546, 8.094], [10.143, 0.471, 12.532], [2.059, 8.61, 8.598], [9.399, 8.842, 11.235], [5.366, 3.629, 8.412], [9.481, 6.588, 9.709], [2.837, 3.448, 8.972], [4.939, 7.786, 9.37], [8.251, 4.642, 6.131], [4.506, 4.868, 10.661], [10.005, 5.868, 12.063], [4.054, 9.092, 16.509], [6.03, 10.327, 8.535], [4.247, 4.987, 6.367], [6.306, 0.347, 10.047], [10.263, 1.562, 8.619], [2.172, 8.66, 10.198], [8.074, 7.434, 7.539], [4.642, 2.486, 6.113], [9.298, 1.867, 5.846], [9.106, 3.44, 5.409], [6.204, 3.334, 15.964], [2.879, 0.58, 6.02], [8.88, 0.775, 13.513], [1.636, 5.942, 15.93], [4.71, 0.629, 7.995], [7.489, 8.835, 5.425], [5.201, 1.044, 12.483], [4.408, 0.924, 6.405], [2.122, 7.218, 19.669], [6.024, 0.102, 13.595], [7.22, 0.104, 7.482], [5.298, 5.983, 11.582], [5.75, 8.758, 8.298], [9.016, 5.047, 7.52], [2.831, 7.26, 6.464], [1.781, 3.062, 11.518], [1.426, 9.96, 10.848], [1.318, 0.357, 6.401], [1.547, 7.996, 7.191], [1.53, 3.574, 10.0], [4.421, 6.623, 12.713], [1.167, 5.137, 10.02], [7.268, 7.373, 6.106], [4.265, 6.544, 6.787], [8.841, 10.383, 14.942], [5.257, 3.793, 6.799], [1.049, 0.831, 7.938], [8.229, 8.901, 15.314], [5.643, 7.14, 6.145], [7.098, 10.354, 5.87], [4.508, 2.285, 10.558], [3.807, 8.553, 10.289], [0.276, 7.023, 7.474], [10.272, 10.172, 11.092], [6.713, 5.449, 12.172], [0.248, 2.931, 9.278], [8.124, 0.929, 5.208], [0.29, 6.272, 10.702], [2.565, 2.004, 19.566], [0.542, 1.819, 23.361], [0.543, 7.074, 23.36], [5.795, 2.972, 23.783], [9.115, 8.191, 16.484], [4.228, 4.462, 15.833], [9.296, 8.223, 23.784], [9.294, 9.659, 22.256], [0.798, 0.758, 19.473], [9.028, 9.882, 20.173], [2.288, 8.221, 23.786], [7.542, 7.075, 23.364], [7.542, 0.57, 21.775], [4.042, 0.569, 21.773], [2.293, 4.408, 22.263], [5.793, 8.223, 23.792], [9.293, 5.781, 23.733], [9.246, 4.601, 20.149], [5.76, 1.98, 20.262], [2.325, 4.664, 20.071], [5.808, 9.069, 17.855], [2.415, 8.635, 18.16], [7.48, 0.931, 19.764], [1.61, 7.121, 17.07], [7.546, 3.296, 21.968], [4.043, 5.821, 21.778], [0.546, 5.812, 21.78], [8.814, 2.486, 16.426], [0.544, 3.286, 21.97], [4.042, 7.072, 23.364], [5.79, 0.532, 23.73], [2.292, 9.656, 22.254], [3.61, 2.517, 16.792], [0.543, 8.536, 21.961], [2.296, 5.779, 23.734], [5.794, 4.412, 22.258], [6.02, 0.858, 15.057], [4.278, 0.905, 19.742], [5.82, 9.866, 19.974], [5.792, 9.66, 22.26], [9.296, 4.41, 22.262], [7.666, 5.93, 19.575], [5.671, 5.906, 15.652], [0.469, 4.695, 18.214], [2.215, 3.527, 18.19], [7.181, 7.64, 18.521], [2.291, 2.968, 23.791], [0.609, 2.197, 18.003], [4.043, 3.294, 21.973], [0.253, 5.827, 15.122], [5.812, 5.262, 20.021], [3.967, 6.023, 19.596], [3.869, 4.899, 17.953], [9.292, 0.529, 23.728], [4.044, 8.543, 21.975], [0.542, 0.562, 21.776], [8.15, 5.034, 17.845], [9.391, 1.83, 19.752], [7.542, 5.822, 21.78], [7.305, 2.506, 18.394], [9.058, 8.81, 18.472], [9.293, 2.971, 23.788], [5.791, 5.781, 23.732], [2.343, 0.188, 17.45], [7.543, 1.826, 23.357], [0.574, 5.973, 19.731], [7.542, 8.543, 21.973], [2.291, 0.527, 23.726], [4.042, 1.822, 23.359], [9.37, 3.308, 18.345], [0.452, 9.494, 18.426], [8.169, 7.837, 14.087], [6.698, 8.698, 15.966], [4.68, 7.611, 14.675], [3.657, 0.668, 16.273], [2.483, 9.94, 20.01], [10.087, 4.361, 13.733], [3.298, 2.178, 12.811], [6.725, 3.623, 13.472], [8.226, 4.916, 14.336], [3.059, 6.188, 15.144], [7.494, 0.182, 12.873], [4.352, 7.822, 18.682], [8.8, 2.369, 13.725], [4.398, 3.611, 13.963], [7.655, 10.352, 17.926], [7.112, 1.895, 16.625], [3.042, 0.827, 14.532], [9.47, 7.153, 19.558], [2.045, 4.342, 16.225], [7.828, 6.169, 16.004], [5.16, 0.603, 17.759], [8.171, 7.269, 12.013], [5.388, 9.189, 13.475]]}, "structure_after_r2SCAN": {"cell_angstrom": [10.5, 10.5, 29.0], "elements": "O O O O O O Si O O O O Si O Si O O O O O O Si Si O O O Si O O Si Si O O Si O O O Si Si O O O Si O Si O Si O O O O O Si Si Si O O Si Si O Si O Si O Si O O O Si O O O Si O Hf Hf O O Hf O Hf Hf O O Hf O O Hf O O O O O Hf Hf Hf O O O O O O Hf O Hf O O O Hf O Hf O Hf Hf Hf O O Hf O O O O O O Hf O O O O O O O O Hf O O O Hf Hf O O Hf Hf O O O Ho Nb O Ho Ho Ho O O O O O O O Nb O O O Ho O Ho O", "tags": "0111001010010010101010111001010000101100101101000110011100100100110111011222112211222222211111112221222212221112211111212111122211211221212221111111111111111111111111", "positions_angstrom": [[5.513, 0.102, 5.521], [9.773, 0.606, 9.831], [1.464, 7.437, 10.877], [5.983, 7.072, 10.42], [1.048, 9.253, 6.285], [4.401, 6.578, 8.409], [4.326, 3.578, 9.626], [0.268, 1.223, 5.48], [6.944, 2.646, 11.432], [9.171, 1.807, 7.466], [7.974, 6.078, 5.352], [5.957, 1.509, 11.025], [6.774, 4.021, 6.33], [9.333, 6.546, 8.094], [10.343, 0.338, 12.478], [2.059, 8.61, 8.598], [9.497, 8.811, 11.029], [5.366, 3.629, 8.412], [9.497, 6.587, 9.694], [2.837, 3.448, 8.972], [4.971, 7.771, 9.354], [8.251, 4.642, 6.131], [4.573, 4.787, 10.654], [10.079, 5.861, 11.972], [4.507, 8.715, 16.191], [6.03, 10.327, 8.535], [4.247, 4.987, 6.367], [6.398, 0.335, 10.001], [10.263, 1.562, 8.619], [2.245, 8.656, 10.181], [8.074, 7.434, 7.539], [4.642, 2.486, 6.113], [9.298, 1.867, 5.846], [9.106, 3.44, 5.409], [6.752, 2.838, 15.54], [2.879, 0.58, 6.02], [9.04, 0.757, 13.315], [2.163, 5.565, 15.757], [4.71, 0.629, 7.995], [7.489, 8.835, 5.425], [5.248, 0.709, 12.315], [4.408, 0.924, 6.405], [2.802, 6.893, 19.449], [6.25, -0.224, 13.283], [7.22, 0.104, 7.482], [5.342, 5.94, 11.526], [5.75, 8.758, 8.298], [9.016, 5.047, 7.52], [2.831, 7.26, 6.464], [1.806, 3.152, 11.559], [1.521, 9.98, 10.774], [1.318, 0.357, 6.401], [1.547, 7.996, 7.191], [1.542, 3.599, 10.002], [4.376, 6.575, 12.585], [1.203, 5.166, 9.914], [7.268, 7.373, 6.106], [4.265, 6.544, 6.787], [8.891, 10.39, 14.794], [5.257, 3.793, 6.799], [1.049, 0.831, 7.938], [8.645, 8.748, 15.054], [5.643, 7.14, 6.145], [7.098, 10.354, 5.87], [4.513, 2.205, 10.543], [3.871, 8.566, 10.276], [0.276, 7.023, 7.474], [10.372, 10.128, 10.993], [6.77, 5.522, 12.178], [0.257, 2.918, 9.314], [8.124, 0.929, 5.208], [0.353, 6.299, 10.642], [3.13, 1.652, 19.313], [1.176, 1.454, 22.989], [1.177, 6.708, 22.987], [6.429, 2.607, 23.411], [9.66, 8.077, 16.122], [4.748, 4.127, 15.619], [9.93, 7.858, 23.412], [9.927, 9.293, 21.884], [1.41, 0.384, 19.105], [9.656, 9.551, 19.802], [2.921, 7.856, 23.414], [8.176, 6.71, 22.992], [8.176, 0.204, 21.403], [4.676, 0.204, 21.401], [2.927, 4.043, 21.891], [6.427, 7.858, 23.42], [9.927, 5.416, 23.361], [9.853, 4.249, 19.776], [6.366, 1.635, 19.879], [2.931, 4.318, 19.716], [6.357, 8.719, 17.59], [3.006, 8.281, 17.879], [8.08, 0.601, 19.407], [2.015, 6.621, 17.028], [8.18, 2.93, 21.596], [4.676, 5.455, 21.406], [1.18, 5.447, 21.408], [9.456, 2.178, 16.092], [1.178, 2.921, 21.598], [4.676, 6.706, 22.992], [6.424, 0.166, 23.358], [2.925, 9.291, 21.882], [4.202, 2.155, 16.556], [1.176, 8.171, 21.589], [2.929, 5.414, 23.362], [6.428, 4.047, 21.886], [6.078, 0.3, 14.83], [4.863, 0.572, 19.376], [6.446, 9.504, 19.638], [6.426, 9.295, 21.888], [9.93, 4.045, 21.89], [8.302, 5.567, 19.224], [6.235, 5.503, 15.243], [1.068, 4.296, 17.89], [2.799, 3.13, 17.899], [7.808, 7.272, 18.131], [2.924, 2.603, 23.419], [1.215, 1.814, 17.653], [4.677, 2.929, 21.601], [0.861, 5.503, 14.834], [6.447, 4.91, 19.664], [4.59, 5.657, 19.284], [4.478, 4.511, 17.667], [9.925, 0.164, 23.356], [4.677, 8.178, 21.603], [1.176, 0.197, 21.404], [8.739, 4.702, 17.472], [9.982, 1.482, 19.374], [8.175, 5.456, 21.408], [7.887, 2.144, 17.988], [9.658, 8.464, 18.15], [9.927, 2.606, 23.416], [6.425, 5.416, 23.36], [2.976, -0.151, 17.273], [8.177, 1.46, 22.985], [1.236, 5.671, 19.324], [8.176, 8.178, 21.601], [2.925, 0.161, 23.354], [4.676, 1.456, 22.987], [9.978, 2.965, 17.98], [1.06, 9.104, 18.082], [8.744, 7.839, 13.761], [7.168, 8.287, 15.685], [5.178, 7.299, 14.459], [4.188, 0.334, 15.938], [3.103, 9.557, 19.676], [10.482, 4.248, 13.389], [3.447, 2.048, 12.718], [7.052, 3.665, 13.362], [8.683, 4.848, 14.119], [3.639, 5.934, 15.157], [7.678, 0.222, 12.624], [4.975, 7.426, 18.334], [9.018, 2.34, 13.484], [4.732, 3.368, 13.721], [8.228, 10.017, 17.577], [7.775, 1.488, 16.259], [3.279, 0.618, 14.346], [10.088, 6.803, 19.204], [2.604, 3.955, 15.933], [8.319, 6.008, 15.793], [5.701, 0.192, 17.47], [8.196, 7.311, 11.818], [6.072, 8.734, 13.041]]}, "notes_on_the_results": {"known_limit": "Where our DFT code holds a lanthanide's 4f shell in the core, it uses pslibrary's PAW files with an added f projector. That projector was set by agreement with VASP, so a repeat in VASP isn't wholly independent. "}, "run_times": ["melt and quench of 2 cells with the learned potential PET-MAD, 64 runs (166 atoms): 2,017 to 4,886 s each on 4 vCPUs (AMD EPYC, Intel Xeon).", "r²SCAN relaxation in our DFT code, 128 runs (166 atoms): 128 to 1,450 s each on 16 vCPUs (AMD EPYC, Intel Xeon).", "HSE06 single point in our DFT code, 4 runs (166 atoms): 413 to 630 s each on 16 vCPUs (AMD EPYC)."]}